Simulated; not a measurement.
{"formula": "Ag3PSe4", "space_group": "Pmn2_1", "property": "point defect", "of": {"defect": "interstitial Ag"}, "method": {"name": "r²SCAN supercell at one k-point, searched from several starting structures in PBEsol, corrected for its size, and set against HSE06's band edges", "program": "VASP 6.6.1, with our DFT code for the band edges and the permittivity, and pydefect 0.10.1 for the correction", "known_error": "This sort of defect wasn't checked systematically, but donors' levels deeper than 0.1 eV were 0.4 eV from measured ones on average, and anion vacancies' 0.6 eV; formation energies were 0.5 eV off for Schottky and Frenkel pairs, nearly all in halides, and a like calculation of neutral oxygen vacancies was 0.8 eV off."}, "notes": ["Charges from +3 to −3 were calculated, in a supercell of 48 atoms whose images lie 9.9 Å apart. There, at one mean-value k-point, away from Γ, VASP relaxed twelve defect structures with PBEsol, and then, with r²SCAN, the best at each charge that the defect held. A relaxation stops, often at its first step in the second functional, once it is predicted to gain under 4 meV more in the first or 8 meV in the second, and that gain is counted. One that runs out of steps may have up to 50 meV left. The size correction (after Kumagai and Oba) uses a static permittivity of 10.7 to 11.8 by axis.", "Each charge's spin was chosen in PBEsol, at a k-point that splits degenerate levels, so a higher one may be the true one. Only its likeliest places were calculated, so a lower one may have been missed. Only the nearest neighbours are listed, so longer bonds may be left out.", "The remaining notes are on the crystal's structure and ground state.", "r²SCAN puts Cu's and Ag's filled d levels too high, so such a compound's gap is typically 0.6 to 1.1 eV too narrow, and can close."], "caution": "Some of these results are doubtful; see the notes after them.", "structure": {"cell": {"a": 7.959, "b": 7.343, "c": 6.674}, "sites": [["Ag", "2a", 0, 0.1622, 0], ["Ag", "4b", 0.2045, 0.2793, 0.3778], ["P", "2a", 0, 0.7984, 0.4077], ["Se", "2a", 0, 0.0645, 0.5694], ["Se", "2a", 0, 0.8105, 0.0744], ["Se", "4b", 0.2252, 0.6372, 0.5032]], "relaxed_in": "r²SCAN", "starting_structure": "a calculated one from the Materials Project"}, "values": {"stable_charges": null, "transition_levels": null, "formation_energy_with_fermi_level_at_valence_band_top_eV": null, "formation_energy_with_fermi_level_in_mid_gap_eV": null}, "ground_state": {"method": "r²SCAN", "program": "our DFT code", "energy_above_hull_meV_per_atom": 2, "magnetic_order": "none"}, "notes_on_the_results": {"notes": ["The band edges are HSE06's, by our DFT code, 1.4 eV apart. Aligned by the mean electrostatic potential, HSE06's valence-band top lies 0.38 eV below r²SCAN's, and its conduction-band bottom 0.21 eV above r²SCAN's, whose gap is 0.82 eV with the supercell's settings. Unless it is said below, a deep level stays put while those edges move, so its depth changes by that edge's shift.", "The defect's levels aren't settled, since at a charge of −2 and −3 the whole cell rearranged. Started from the same rearrangement, the perfect supercell gains nothing that matters in PBEsol, so the rearrangement is the defect's own, and reaches too far for this cell.", "The study goes on without counting those runs of the defect, so none of the numbers below is settled. That leaves no calculated state at a charge of −2 and −3, though one there may be stable. It may lie far lower, so any formation energy below may be far too high, and any charge beyond those that were calculated is a guess. As the Fermi level rises through the gap, the defect's charge goes from +1 to −1. (+1/−1) lies 1.14 eV above the valence-band top and 0.27 eV below the conduction-band bottom. It takes more than one electron at once (negative U), and there the charge 0 lies 0.17 eV higher.", "At a charge of +1, it has 6 Se at 2.73 to 3.26 Å and 5 Ag at 2.83 to 3.33 Å. At a charge of −1, it has 3 Se at 2.62 to 2.76 Å and 3 Ag at 2.79 to 3.18 Å, and one Ag atom has moved 0.9 Å towards it.", "Formation energy, not settled: 0.70 eV with the Fermi level in mid-gap (0.00 eV at the valence-band top and 0.87 eV at the conduction-band bottom), under the conditions of growth that favour the defect most, with a chemical potential, counted from the element at 0 K, of −0.26 eV for Ag, in equilibrium with solid Ag₂PSe₃ from the Materials Project and solid Ag₇PSe₆ from the Materials Project. These energies put the crystal 2 meV per atom above its competing phases of other formulas, which is within the functional's error, so it is taken as level with them, which narrows the chemical potentials' range or fixes them.", "At a charge of −1 the defect can capture a hole from the valence-band top, which frees 0.96 eV. Its luminescence isn't settled, since its levels aren't, so these numbers are only for information. The atoms then move, by 10.2 amu^½ Å in mass-weighted distance, and give 0.41 eV to phonons, so the emission peaks at 0.55 eV. Of that relaxation, 0.05 eV is the correction for the cell's size, mostly for the ions' polarisation beyond it. The motion and its forces are only those within the cell. By the forces that set off that motion, the phonons' mean energy is 16 meV, and so the Huang–Rhys factor is 26. That makes the band 0.19 eV wide at half its height in the cold, and 0.35 eV at 300 K. The two states' parabolas cross 0.19 eV up, which is the classical barrier to capture without light. Any error in HSE06's gap passes into these energies. This capture is at the level (0/−1), 0.96 eV above the valence-band top and 0.44 eV below the conduction-band bottom. That isn't among the levels above, since the state at a charge of 0 misses being stable by 0.17 eV where it comes nearest. In that state, with one unpaired electron and 59% of the atoms' spin on two Se, one P and one Ag, it has 6 Se at 2.78 to 3.17 Å and 5 Ag at 2.81 to 3.27 Å.", "At a charge of −1, −2 and −3 at least one starting structure didn't settle, or rearranged the whole cell, and is left out. Where Ag has a partly filled d or f shell, its levels are less sure, since r²SCAN misplaces such a shell.", "These further numbers aren't settled. States at a charge of −2 and −3 aren't counted, since the whole cell rearranged. If they are counted, then by r²SCAN's own states, at +1, 0, −1, −2 and −3, (−1/−3) lies 0.04 eV below the conduction-band bottom, and the uncounted state at a charge of −2 misses being stable by 0.41 eV.", "The remaining notes are on the crystal's structure and ground state.", "The crystal's relaxation moved far from the starting structure."]}, "run_times": {"this_property": ["Our DFT code, r²SCAN single point (16 atoms, 36 k-points): 24 s on 4 vCPUs (AMD EPYC).", "Our DFT code, HSE06 single point with band energies (16 atoms, 54 k-points, bands at 1 k-point): 6.0 min on 16 vCPUs (Intel Xeon).", "Our DFT code, r²SCAN single point with band energies (16 atoms, 54 k-points, bands at 4 k-points): 28 s on 4 vCPUs (AMD EPYC).", "Our DFT code, r²SCAN DFPT Γ-point phonons, permittivity and Born charges with their ground state (16 atoms, 72 k-points, 252-point k-mesh for the density and further k-points of its own for the field's response): 6.7 min on 16 vCPUs (Intel Xeon).", "pydefect, finite-size charge corrections, 15 runs: 2 to 4 s each on 4 vCPUs, summing to 36 s.", "Its runs, timed or not, include those on the perfect crystal, and any on an element, but not those behind its hull of competing phases."]}}